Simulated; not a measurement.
{"formula": "SnGeO4", "space_group": "I4_1md", "property": "Seebeck coefficient against doping and temperature", "of": {"carriers": "holes"}, "method": {"name": "Boltzmann equation at a constant relaxation time, on r²SCAN's bands with spin–orbit coupling", "program": "The DFT code and BoltzTraP2 26.3.1"}, "notes": ["BoltzTraP2 interpolated the bands from 74 k-points that symmetry leaves distinct, and misses further points near the edges by about 1 meV.", "Each mass is that of one parabolic band with as many holes and the same conductivity or Seebeck coefficient.", "The values without an axis are for grains of all orientations side by side.", "While one sign of carrier conducts, the coefficient depends on how the relaxation time changes with energy, and not on its length. The second set of values has scattering in proportion to the density of states, which in doped crystals missed measurements by more, nearly always falling short, and sometimes had the wrong sign.", "The highest power factor is sought among the dopings of 10¹⁷ to 10²¹ per cm³ that give the coefficient the carriers' own sign, and leave the Fermi level within 0.5 eV of the gap.", "Doping only moves the Fermi level in the static crystal's bands, which is crude at 10²¹ per cm³. Phonon drag and polarons are left out, and whether the crystal can be so doped or so heated isn't calculated.", "The remaining notes are on the crystal's structure and ground state.", "The gap of an oxide of Zn, Cd, In or tetravalent Sn in r²SCAN is often half the real one."], "caution": "Some of these results are doubtful; see the notes after them.", "structure": {"cell": {"a": 6.506, "c": 6.074}, "sites": [["Sn", "4a", 0, 0, 0], ["Ge", "4a", 0, 0, 0.497], ["O", "8b", 0, 0.1902, 0.2671], ["O", "8b", 0, 0.1944, 0.7327]], "relaxed_in": "r²SCAN", "starting_structure": "a calculated one from the Alexandria database"}, "values": {"net_doping_per_cm3": [1e+18, 1e+19, 1e+20, 1e+21], "seebeck_coefficient_microvolt_per_K": {"300 K": [542, 346, 163, 50], "600 K": [638, 441, 249, 96], "900 K": [698, 500, 305, 136]}, "seebeck_coefficient_with_scattering_by_density_of_states_microvolt_per_K": {"300 K": [487, 292, 117, 19], "600 K": [578, 381, 190, 45], "900 K": [632, 434, 239, 72]}, "seebeck_coefficient_by_axis_microvolt_per_K": {"a": {"300 K": [543, 346, 163, 48], "600 K": [637, 440, 247, 93], "900 K": [696, 498, 302, 132]}, "c": {"300 K": [542, 346, 163, 54], "600 K": [642, 444, 253, 106], "900 K": [706, 508, 314, 146]}}, "conductivity_over_relaxation_time_1e18_per_ohm_m_s": {"300 K": [0.019, 0.19, 1.8, 15], "600 K": [0.017, 0.17, 1.7, 14], "900 K": [0.015, 0.15, 1.5, 13]}, "conductivity_over_relaxation_time_by_axis_1e18_per_ohm_m_s": {"a": {"300 K": [0.021, 0.21, 2.0, 17], "600 K": [0.019, 0.19, 1.9, 16], "900 K": [0.017, 0.17, 1.7, 14]}, "c": {"300 K": [0.014, 0.14, 1.3, 11], "600 K": [0.012, 0.12, 1.2, 11], "900 K": [0.012, 0.12, 1.1, 10]}}, "fermi_level_below_the_valence_band_top_eV": {"300 K": [-0.1, -0.04, 0.04, 0.21], "600 K": [-0.25, -0.13, -0.01, 0.2], "900 K": [-0.44, -0.26, -0.07, 0.17]}, "conductivity_mass_in_electron_masses": {"300 K": [1.5, 1.5, 1.6, 1.9], "600 K": [1.7, 1.7, 1.7, 2.0], "900 K": [1.8, 1.8, 1.9, 2.1]}, "seebeck_mass_in_electron_masses": {"300 K": [1.5, 1.5, 1.5, 1.7], "600 K": [1.5, 1.5, 1.6, 1.7], "900 K": [1.6, 1.6, 1.6, 1.8]}, "highest_power_factor_over_relaxation_time_1e10_W_per_m_K2_s": {"300 K": 4.9, "600 K": 14, "900 K": 24}, "doping_at_that_power_factor_per_cm3": {"300 K": 1e+20, "600 K": 5e+20, "900 K": 1e+21}, "seebeck_coefficient_at_that_power_factor_microvolt_per_K": {"300 K": 137, "600 K": 131, "900 K": 138}, "gap_of_these_bands_eV": 1.93}, "ground_state": {"method": "r²SCAN", "program": "dft", "energy_above_hull_meV_per_atom": 50, "magnetic_order": "none"}, "notes_on_the_results": {"notes": ["The bands have a gap of 1.93 eV, against a gap of 1.92 eV without spin–orbit coupling.", "Within 0.3 eV of their top, the valence bands have maxima at Γ (one valley)."], "on_the_method": {"known_error": "In our only tests with gaps over 1 eV in r²SCAN, on three oxides and TiCoSb, whose gaps reach 2.2 eV, it fell short of all 14 measured coefficients, typically by a third."}}, "run_times": {"this_property": ["r²SCAN+SOC single point with band energies, 3 runs (12 atoms, 4×4×4 k-mesh): from 9 s (bands at 17 k-points) to 15 s (bands at 40 k-points) on 16 vCPUs (AMD EPYC), summing to 38 s.", "BoltzTraP2, band interpolation and Boltzmann transport (12 atoms, 16 bands, 74 irreducible k-points): 7 s on 4 vCPUs (AMD EPYC).", "BoltzTraP2, band interpolation and search for valleys (12 atoms, 16 bands, 74 irreducible k-points): 2 s on 4 vCPUs (AMD EPYC).", "Together these used 11 vCPU-minutes."]}}